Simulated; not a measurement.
{"formula": "Bi3ScO7", "space_group": "C222_1", "property": "Seebeck coefficient against doping and temperature", "of": {"carriers": "holes"}, "method": {"name": "Boltzmann equation at a constant relaxation time, on r²SCAN's bands with spin–orbit coupling", "program": "The DFT code and BoltzTraP2 26.3.1", "known_error": "In our tests on six undoped semimetals at 300 K, it had the wrong sign in four, and missed the measured coefficients by 9 to 177 μV/K. In later tests with the DFT code on ScAs and WSi₂, whose bands overlap by over 1 eV, it had the right signs, and missed their small coefficients by up to 7 μV/K. In our tests on 18 doped crystals with gaps under 1 eV in r²SCAN, it missed 76 measured coefficients by 24 μV/K in the median, and nine in ten by under 100."}, "notes": ["BoltzTraP2 interpolated the bands from 499 k-points that symmetry leaves distinct, and misses further points near the edges by about 1 meV.", "Each mass is that of one parabolic band with as many holes and the same conductivity or Seebeck coefficient. Those are of the holes alone, and count the undoped crystal's own among them.", "The values without an axis are for grains of all orientations side by side.", "While one sign of carrier conducts, the coefficient depends on how the relaxation time changes with energy, and not on its length. The second set of values has scattering in proportion to the density of states, which in doped crystals missed measurements by more, nearly always falling short, and sometimes had the wrong sign. Among undoped semimetals it had the measured sign in CoSi, NbP, NbAs, TaAs and ScAs, but on r²SCAN's bands not in Fe₂VAl.", "Doping only moves the Fermi level in the static crystal's bands, which is crude at 10²¹ per cm³. Phonon drag and polarons are left out, and whether the crystal can be so doped or so heated isn't calculated."], "caution": "Some of these results are doubtful; see the notes after them.", "values": {"net_doping_per_cm3": [1e+18, 1e+19, 1e+20, 1e+21], "seebeck_coefficient_microvolt_per_K": {"300 K": [-69, -64, 1, 80], "600 K": [-40, -38, -12, 95], "900 K": [-18, -17, -7, 65]}, "seebeck_coefficient_with_scattering_by_density_of_states_microvolt_per_K": {"300 K": [-30, -28, -8, -20], "600 K": [-25, -25, -23, -12], "900 K": [-17, -17, -18, -11]}, "seebeck_coefficient_by_axis_microvolt_per_K": {"a": {"300 K": [-109, -106, -56, 88], "600 K": [-86, -85, -64, 81], "900 K": [-62, -61, -54, 21]}, "b": {"300 K": [7, 12, 58, 54], "600 K": [34, 36, 54, 75], "900 K": [30, 31, 38, 65]}, "c": {"300 K": [50, 57, 102, 96], "600 K": [98, 101, 128, 148], "900 K": [115, 116, 128, 160]}}, "conductivity_over_relaxation_time_1e18_per_ohm_m_s": {"300 K": [5.6, 5.5, 4.8, 19], "600 K": [10, 9.9, 9.6, 16], "900 K": [15, 15, 14, 17]}, "conductivity_over_relaxation_time_by_axis_1e18_per_ohm_m_s": {"a": {"300 K": [12, 11, 8.0, 30], "600 K": [20, 20, 18, 25], "900 K": [29, 29, 28, 27]}, "b": {"300 K": [3.8, 3.8, 4.4, 16], "600 K": [6.2, 6.2, 6.5, 13], "900 K": [8.4, 8.4, 8.6, 12]}, "c": {"300 K": [1.4, 1.5, 2.0, 12], "600 K": [3.4, 3.4, 3.8, 12], "900 K": [6.5, 6.5, 6.8, 12]}}, "undoped_seebeck_coefficient_microvolt_per_K": {"300 K": -70, "600 K": -40, "900 K": -18}, "undoped_seebeck_coefficient_with_scattering_by_density_of_states_microvolt_per_K": {"300 K": -30, "600 K": -25, "900 K": -17}, "undoped_seebeck_coefficient_by_axis_microvolt_per_K": {"a": {"300 K": -109, "600 K": -86, "900 K": -62}, "b": {"300 K": 6, "600 K": 34, "900 K": 30}, "c": {"300 K": 49, "600 K": 98, "900 K": 115}}, "undoped_conductivity_over_relaxation_time_1e18_per_ohm_m_s": {"300 K": 5.6, "600 K": 10, "900 K": 15}, "undoped_conductivity_over_relaxation_time_by_axis_1e18_per_ohm_m_s": {"a": {"300 K": 12, "600 K": 20, "900 K": 29}, "b": {"300 K": 3.8, "600 K": 6.2, "900 K": 8.4}, "c": {"300 K": 1.4, "600 K": 3.4, "900 K": 6.4}}, "undoped_carriers_of_each_sign_per_cm3": {"300 K": 6.5e+19, "600 K": 1.8e+20, "900 K": 4.1e+20}, "fermi_level_below_the_valence_band_top_eV": {"300 K": [0.04, 0.04, 0.07, 0.2], "600 K": [0.05, 0.05, 0.06, 0.17], "900 K": [0.04, 0.05, 0.06, 0.15]}, "conductivity_mass_in_electron_masses": {"300 K": [1.1, 1.1, 1.1, 1.5], "600 K": [1.4, 1.4, 1.5, 1.8], "900 K": [2.0, 2.0, 2.0, 2.3]}, "seebeck_mass_in_electron_masses": {"300 K": [1.1, 1.2, 1.3, 2.8], "600 K": [1.8, 1.8, 1.9, 2.3], "900 K": [2.0, 2.0, 2.0, 2.0]}, "highest_power_factor_over_relaxation_time_1e10_W_per_m_K2_s": {"300 K": 13, "600 K": 15, "900 K": 7.2}, "doping_at_that_power_factor_per_cm3": {"300 K": 9e+20, "600 K": 1e+21, "900 K": 1e+21}, "seebeck_coefficient_at_that_power_factor_microvolt_per_K": {"300 K": 86, "600 K": 95, "900 K": 65}, "overlap_of_these_bands_eV": 0.07}, "structure": {"cell": {"a": 7.759, "b": 10.566, "c": 7.603}, "sites": [["Bi", "4a", 0.0443, 0, 0], ["Bi", "8c", 0.231, 0.2663, 0.7655], ["Sc", "4a", 0.5089, 0, 0], ["O", "4b", 0, 0.148, 0.25], ["O", "4b", 0, 0.5857, 0.25], ["O", "4b", 0, 0.8496, 0.25], ["O", "8c", 0.1937, 0.3584, 0.0417], ["O", "8c", 0.2146, 0.386, 0.445]], "relaxed_in": "r²SCAN", "starting_structure": "a calculated one from the Alexandria database"}, "ground_state": {"method": "r²SCAN", "program": "dft", "energy_above_hull_meV_per_atom": 91, "magnetic_order": "none"}, "notes_on_the_results": {"notes": ["The undoped crystal's own electrons and holes change the coefficient by 10 μV/K or more up to 10²⁰ per cm³ at 300 K, up to 10²¹ at 600 K and up to 10²¹ at 900 K, and the second set's often at heavier doping and lower temperature too. Those values, of which some even have their sign reversed, hang on the overlap, and on giving electrons and holes the same relaxation time. r²SCAN can close a real gap. HSE06 gives these bands a gap of 0.12 eV.", "The bands have an overlap of 0.07 eV, against an overlap of 0.09 eV without spin–orbit coupling. A narrow gap or an overlap can change much with the method, and these results with it.", "Within 0.3 eV of their top, the valence bands have maxima at Γ (one valley), at the zone-boundary point k = (0.5, 0.5, 0) (2 valleys, 0.17 eV lower) and at a point near k = (0.53, 0, 0.5) (2 valleys, in one spin–orbit branch, 0.28 eV lower). Here k is in the reciprocal axes of the conventional cell. Valleys with a barrier of under 15 meV between them count as one. Where the coupling parts the spins, a valley that is named for a point may lie beside it.", "If the real crystal has a gap, even HSE06 may leave it too narrow or closed, since the structure was relaxed without one, which can move the bonds that set it.", "The undoped values hang on the overlap, and the coefficient above all on the assumption that electrons and holes have the same relaxation time.", "The highest power factor is sought among the dopings of 10¹⁷ to 10²¹ per cm³ that give the coefficient the carriers' own sign, and leave the Fermi level within 0.5 eV of the overlap. At 600 and 900 K it is still rising at one of those limits. At 300, 600 and 900 K its coefficient is under 100 μV/K in size, so the carriers' own conduction of heat would leave a poor thermoelectric.", "The remaining notes are on the crystal's structure and ground state.", "The ground state's bands, in r²SCAN, touch or overlap only slightly, and that functional can close a real gap."]}, "run_times": {"this_property": ["r²SCAN+SOC single point with band energies, 5 runs (22 atoms, 192 k-points): from 77 s (bands at 32 k-points) to 2.7 min (bands at 135 k-points) on 16 vCPUs (AMD EPYC), summing to 10 min.", "BoltzTraP2, band interpolation and Boltzmann transport (22 atoms, 10 bands, 499 irreducible k-points): 12 s on 4 vCPUs (AMD EPYC).", "BoltzTraP2, band interpolation and search for valleys (22 atoms, 10 bands, 499 irreducible k-points): 11 s on 4 vCPUs (AMD EPYC).", "Together these used 2.8 vCPU-hours."]}}